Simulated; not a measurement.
{"formula": "NaPrTiO4", "space_group": "P4/nmm", "property": "vacancy", "of": {"defect": "Pr vacancy", "charge": 0}, "method": {"name": "r²SCAN supercell, relaxed in a fixed cell", "program": "our DFT code", "known_error": "In 25 pure metals the vacancy's energy was 0.3 eV from the measured one on average and up to 1.1 eV off, and five vacancies other than O's in compounds with a gap were 0.2 to 1.1 eV too low; no alloy or metallic compound was checked, and of magnetic compounds only two oxides, whose O vacancies were 0.3 and 0.9 eV too high."}, "notes": ["It is in a supercell of 112 atoms that repeats every 10.6 Å.", "The 4f electrons of Pr are held in the core, so a vacancy's electrons or holes can't change their number here. If they do in the real crystal, the vacancy takes less energy.", "In the compound the chemical potential of Pr is at most its element's, and wherever it is lower, the vacancy costs less by as much.", "Only the neutral defect was calculated, though in a crystal with a gap a charged one may cost less.", "The remaining notes are on the crystal's structure and ground state.", "Pr is calculated as trivalent, with its 4f electrons held in the core, so their moment and levels are left out. Its PAW file is pslibrary's, regenerated with an added f projector that was set by agreement with VASP.", "Pr's filled 4f level can really lie above the anions' bands, and narrow the gap greatly.", "The gap in r²SCAN is usually too narrow, unless a real 4f level lies inside it."], "caution": "Some of these results are doubtful; see the notes after them.", "values": {"formation_energy_with_its_atom_put_in_its_element_eV": 12.86, "the_same_with_no_atom_moved_eV": 14.54, "element_as": "double hcp Pr (space group P6_3/mmc)", "change_of_net_moment_without_4f_moments_muB": 1.0}, "structure": {"origin_choice": 2, "cell": {"a": 3.734, "c": 13.087}, "sites": [["Na", "2c", 0.25, 0.25, 0.0826], ["Pr", "2c", 0.25, 0.25, 0.3903], ["Ti", "2c", 0.25, 0.25, 0.7749], ["O", "2c", 0.25, 0.25, 0.5715], ["O", "2c", 0.25, 0.25, 0.9081], ["O", "4f", 0.75, 0.25, 0.262]], "relaxed_in": "r²SCAN", "starting_structure": "a calculated one from the Materials Project"}, "ground_state": {"method": "r²SCAN", "program": "our DFT code", "energy_above_hull_meV_per_atom": 0, "magnetic_order_without_4f_moments": "none"}, "notes_on_the_results": {"notes": ["Relaxing moves the nearest atoms: 9 O by between 0.79 Å inwards and 0.26 Å outwards. That counts only the distance from the site, and the whole move is up to 1.68 Å. The distances that shorten by 0.4 Å or more, to under 3.6 Å, are 1 O–O from 3.24 to 1.35 Å, 2 O–Pr from 4.42 to 3.28 Å and 2 O–O from 4.46 to 3.29 Å.", "The crystal's gap in r²SCAN is 3.03 eV, and the vacancy leaves 1.0 empty states in it, about 0.7 eV above the valence band. Its filled levels lie up to about 0.2 eV above the valence band.", "Many real oxides, nitrides and halides trap a hole on one or two anions beside a cation's vacancy, and a functional without exact exchange tends to spread it. So such a vacancy's empty levels may lie much deeper in the gap, and nothing here shows that it is a shallow acceptor.", "A learned potential (PET-OMat) gave DFT its first guess. It also pushed the atoms around this vacancy to look for other minima, and the lowest that it reached in that way led DFT to the form that counts. Such a search can miss a still lower one. Seven further starting structures for DFT had a new bond between two of the vacancy's anions, or one anion moved into the empty site. Those gave no clearly lower form. The potential also relaxed nearby atoms of other elements into the empty site. Only its lowest result was a further starting structure for DFT, with one Na moved in from 4.0 Å away. That gave no clearly lower form. No run began with a new bond between the anions around the site that the Na left, which might lower the form with the moved Na. Also relaxed: the same site from a starting structure with another element's atom in the empty site, 0.08 eV higher (its largest move is Na's 3.78 Å and its shortest new contact is Na–O at 2.44 Å); the same site from its first guess, 0.49 eV higher (its largest move is O's 0.25 Å); the same site from a starting structure with bonded anions, 0.59 eV higher (its largest move is O's 1.50 Å and its shortest new contact is O–O at 1.48 Å); the same site from a starting structure with bonded anions, 0.75 eV higher; the same site from a starting structure with bonded anions, 1.05 eV higher."]}, "run_times": {"this_property": ["The learned potential PET-OMat, relaxations of a supercell with a vacancy (111 atoms, 1 defect position): 2.4 min on 16 vCPUs (AMD EPYC).", "Our DFT code, r²SCAN relaxation in a fixed cell, 19 runs (4 k-points): from 31 s (111 atoms, 5 steps) to 5.4 min (111 atoms, spin-polarised, 14 steps) on 16 vCPUs (Intel Xeon), summing to 45 min.", "Our DFT code, r²SCAN single point, 20 runs (111 atoms, spin-polarised): from 34 s (4 k-points) to 3.4 min (18 k-points) on 16 vCPUs (Intel Xeon), summing to 31 min.", "Our DFT code, r²SCAN single point, 2 runs (14 atoms): 6 s (32 k-points) and 11 s (144 k-points) on 4 vCPUs (Intel Xeon).", "Our DFT code, r²SCAN relaxation in a fixed cell, 2 runs (111 atoms, 4 k-points): 2.8 min (6 steps) and 3.8 min (spin-polarised, 7 steps) on 16 vCPUs (Intel Xeon).", "Our DFT code, r²SCAN single point, 4 runs (111 atoms, spin-polarised): from 48 s (4 k-points) to 8.3 min (18 k-points) on 16 vCPUs (Intel Xeon), summing to 13 min.", "Together these used 26 vCPU-hours.", "Its runs, timed or not, include those on the perfect crystal, but not any shared ones behind its element's energy.", "Besides those, the learned potential PET-OMat, relaxations with an atom of another element moved into the empty site: 15 min on 16 vCPUs (Intel Xeon), for 64 vacancies at once."]}}